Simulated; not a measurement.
{"formula": "Zr6MnAl2", "space_group": "P-62m", "property": "electric field gradients and quadrupole couplings", "method": {"name": "r²SCAN", "program": "dft", "known_error": "In our tests on 74 crystals, none a known magnet or with a U, 83 quadrupole couplings lay typically 10% from the measured ones, but small ones can be far off, and in four salts with nearly degenerate d orbitals Fe's Mössbauer splittings were mostly 1.6 to 3 times too large."}, "notes": ["The gradients are for atoms at rest. Vzz is the tensor's principal value of largest size. A coupling is the size of eQVzz/h, for the isotope's tabulated quadrupole moment Q (Stone, IAEA, INDC(NDS)-0833, 2021). A site's number counts its element's sites in the structure's order.", "The remaining notes are on the crystal's structure and ground state.", "r²SCAN can give a metal moments that are too large, or that the real one lacks, and can choose the wrong order."], "caution": "Some of these results are doubtful; see the notes after them.", "values": {"sites": {"Zr1": {"Vzz_1e21_V_per_m2": -8.84, "asymmetry": 0.31, "isotope": "91Zr", "quadrupole_coupling_size_MHz": 37.6, "highest_NQR_line_MHz": 11.1}, "Zr2": {"Vzz_1e21_V_per_m2": 2.15, "asymmetry": 0.45, "isotope": "91Zr", "quadrupole_coupling_size_MHz": 9.15, "highest_NQR_line_MHz": 2.65}, "Mn": {"Vzz_1e21_V_per_m2": 7.01, "asymmetry": 0.04, "isotope": "55Mn", "quadrupole_coupling_size_MHz": 56.0, "highest_NQR_line_MHz": 16.8}, "Al": {"Vzz_1e21_V_per_m2": 3.23, "asymmetry": 0.02, "Vzz_axis": "along c", "isotope": "27Al", "quadrupole_coupling_size_MHz": 11.5, "highest_NQR_line_MHz": 3.44}}}, "structure": {"cell": {"a": 7.978, "c": 3.378}, "sites": [["Zr", "3f", 0.3894, 0, 0], ["Zr", "3g", 0.7377, 0, 0.5], ["Mn", "1a", 0, 0, 0], ["Al", "2d", "1/3", "2/3", 0.5]], "relaxed_in": "r²SCAN", "starting_structure": "a calculated one from the Alexandria database"}, "ground_state": {"method": "r²SCAN", "program": "dft", "energy_above_hull_meV_per_atom": 60, "magnetic_order": "antiferromagnetic"}, "notes_on_the_results": {"notes": ["By Löwdin's projections, Al's p orbital along the axis of Vzz holds 0.72 electrons, and the two across it 0.93 each on average. These counts move charge from anions to cations, so they compare only between sites with like neighbours, and to about 0.03 electron. In our tests such counts followed large changes of a gradient, but not always those of about 10%.", "At Zr1, Zr2 and Mn, a coarser mesh of k-points may change the gradient by up to a quarter, or by 0.04 × 10²¹ V/m² where it is small.", "The gradients are those of the magnetic state, whose order, uneven filling of the orbitals or slight distortion can give a site a gradient or an asymmetry that the structure's symmetry forbids. Where it makes a site's atoms differ, the largest is given. Vzz runs from +2.08 to +2.15 at Zr2. An NQR line leaves out the hyperfine field of that order, which would split it."]}, "run_times": {"this_property": ["r²SCAN single point with electric field gradients, 2 runs (18 atoms, spin-polarised): 64 s (240 k-points) and 97 s (576 k-points) on 16 vCPUs (AMD EPYC).", "r²SCAN single point (18 atoms, 512 k-points, spin-polarised): 1.7 min on 16 vCPUs (AMD EPYC).", "Together these used 70 vCPU-minutes."]}}